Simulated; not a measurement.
{"property": "adsorption energy beyond DFT", "adsorbate": "SiH4", "adsorbate_name": "silane", "adsorbate_formula": "H4Si", "surface": "α-quartz SiO₂(10-10) with 7.6 vicinal silanols per nm²", "series": ["Adsorption of the hydrides of Si, P, S and Cl on α-quartz SiO₂(10-10) with 7.6 vicinal silanols per nm², changing the element", "Adsorption of SiH4 on hydroxylated SiO₂, changing its form and face"], "definition": "The energy of the slab with one adsorbate, less those of the relaxed clean slab and the free adsorbate, so that a negative one means binding. It has no zero-point, thermal or spin–orbit term.", "slab": "The slab was cut from the bulk crystal, with six planes of Si. Its lowest layers are held at the bulk's places, and their cut bonds are capped with OH. Its top was annealed with the learned potential PET-MAD-S 1.6, and r²SCAN+rVV10 then chose among several forms. Its cell has 30 Si, 70 O and 20 H, and one adsorbate on one side, which is 0.76 per nm².", "structures": "A value beyond DFT is from single points on r²SCAN+rVV10's lattice and structures, and not at its own minimum. The structure with the adsorbate is the lowest found in which it stays whole, from poses that learned potentials proposed. No atom of it is within bonding distance of the surface, and it has no ordinary hydrogen bond.", "methods": {"RPA": "Exact exchange and the RPA's correlation on PBEsol's orbitals, with PAW, cutoffs of 570 eV for the orbitals and 200 eV for the response, and the DFT code's own corrections for that cutoff and for the mesh. It takes the whole slab, without spin, in a cell 24 Å high, with the Γ point, and the free adsorbate in a box. rSE adds renormalised single excitations.", "CCSD(T)-corrected": "The slab's value in RPA+rSE, plus CCSD(T)'s less RPA+rSE's on the slab's atoms that lie round the adsorbate, which are cut alike from the clean slab. With H on their 11 cut bonds they make a cluster of 4 separate pieces, H10O9Si4, H4O2Si and 2 × H2O. CCSD(T) is MP2, extrapolated from triple- and quadruple-zeta sets with half of the counterpoise correction, plus its difference from MP2 in the smaller set, with frozen cores, frozen natural orbitals and a tolerance of 1 meV. The sets are correlation-consistent, with diffuse functions on O. The cluster's RPA is extrapolated like its MP2, and its functionals take the larger set.", "the functionals": "Plane-wave PAW DFT, with a dipole correction and Gaussian smearing of 0.01 eV, extrapolated to none. r²SCAN+rVV10 relaxed the slabs at a cutoff of 570 eV with the Γ point. rev-vdW-DF2, RPBE-D3, HSE06-D3 and ωB97M-V are self-consistent single points on those structures, at 510 eV (570 for ωB97M-V). D3 is the dftd3 library's, with zero damping for RPBE and Becke–Johnson damping for HSE06. The free adsorbate is in a box, at Γ. The DFT code's cutoffs are the middle of a smooth edge, and its single points have its search for lower electronic states. The slab's runs have no spin, and that with the adsorbate was tested for a magnetic state."}, "known_errors": {"beyond DFT": "This sort of face and adsorbate is unchecked against measurements. Against 14 measured energies of small molecules on hydroxylated silica, CCSD(T)-corrected erred by 0.43 eV (79%) on average, nearly all by binding too strongly, which missed our marks; r²SCAN+rVV10 erred by 0.51 eV (95%) in the same cases. All but one set a powder against the best site of one patch of glass, which is a hollow or a strained Si. In tests of convergence alone, a finer mesh or a higher response cutoff moved the RPA by 0.01 eV (1%) on average. A larger cluster moved the corrected value by 0.01 eV (1%). It also keeps the difference between RPA+rSE in plane waves and in Gaussians, which was 0.02 eV (2%) on average and 0.09 eV at most.", "the functionals": "Against 14 measured energies of small molecules on hydroxylated silica, r²SCAN+rVV10 failed our check. It missed them by 0.51 eV on average (95% of their mean), mostly binding too strongly, and changes between like cases by 0.30 eV (326%). The other methods' errors in the energies were 83% in rev-vdW-DF2, 78% in RPBE-D3, 101% in HSE06-D3 and 93% in ωB97M-V. All but one of those cases set a powder against the best site of a small patch of glass, which has deep hollows and strained Si. They leave out additions across a Si–O bond, by a rule made after the first results. On quartz, the one crystal, r²SCAN+rVV10's error was 5%. None of those adsorbates had Si. In 76 adsorptions of molecules on silicon and, less often, its oxide and nitride, mostly weak ones, the mean differences from our values corrected to CCSD(T) were 8% (0.05 eV) for r²SCAN+rVV10, 10% for rev-vdW-DF2, 12% for ωB97M-V, 15% for RPBE-D3 and 17% for HSE06-D3. In 70 random cases, two searches that were at least as thorough as this one differed by over 0.05 eV in five (by up to 1.2 eV, or about 50%), and in a sixth only one of them found a minimum with the molecule whole. So a lower structure is missed in a few per cent or more. In 25 cases, 1.3 to 2 times the area moved the energy by 0.02 eV on average (1%), and 0.19 at most. In 27 cases on nine crystalline faces, a slab half as thick again moved it by 0.01 eV on average (1%) and 0.08 at most, but on rutile TiO₂(110) the thickness moved it by up to 0.3 eV (12%)."}, "adsorption_energy_eV": {"CCSD(T)-corrected": -0.18, "RPA+rSE": -0.2, "RPA": -0.13, "r²SCAN+rVV10": -0.22, "rev-vdW-DF2": -0.18, "RPBE-D3": -0.18, "HSE06-D3": -0.24, "ωB97M-V": -0.24}, "agreement": "All the methods agree on the sign.", "parts_of_RPA+rSE_eV": {"without_correlation": 0.24, "RPA_correlation": -0.37, "single_excitations": -0.07}, "the_cluster": {"adsorption_energy_on_it_alone_eV": {"r²SCAN+rVV10": -0.19, "ωB97M-V": -0.2, "Hartree–Fock": 0.13, "MP2": -0.15, "RPA": -0.11, "RPA+rSE": -0.18, "CCSD(T)": -0.16}, "the_slab's_CCSD(T)_value_with_r²SCAN+rVV10_in_place_of_RPA+rSE_eV": -0.19, "whole_counterpoise_correction_of_extrapolated_MP2_eV": 0.004, "largest_T1_diagnostic": 0.012, "structure": {"about": "In Å, with z along the outward normal. The cluster's last 11 H are its caps.", "adsorbate": ["Si 0.00 0.00 0.00", "H -0.73 1.14 -0.60", "H -0.93 -0.78 0.86", "H 1.13 0.50 0.81", "H 0.52 -0.89 -1.06"], "cluster": ["O -2.32 -0.12 -5.17", "O -0.64 -3.17 -4.90", "O 1.94 1.53 -4.92", "O 0.03 -0.02 -3.91", "Si -1.56 0.23 -3.79", "Si 2.70 -2.12 -3.79", "Si -2.79 3.00 -3.64", "Si -1.12 -4.06 -3.64", "Si 1.48 0.65 -3.64", "O -1.75 1.79 -3.42", "O 2.52 -0.57 -3.42", "O 4.74 1.63 -2.58", "O -2.13 -0.72 -2.58", "O 0.49 3.98 -2.58", "O 2.15 -3.07 -2.58", "H 3.81 1.69 -2.32", "H -3.07 -0.66 -2.33", "H -0.45 4.03 -2.32", "H 1.23 -2.98 -2.30", "O -2.65 3.89 -2.30", "O -1.01 -3.18 -2.29", "O 1.64 1.55 -2.31", "H -3.08 4.77 -2.29", "H -1.44 -2.30 -2.29", "H 1.20 2.43 -2.30", "H -3.10 -0.46 -5.61", "H 0.11 -3.10 -5.50", "H 2.70 1.60 -5.51", "H 2.00 -2.45 -5.06", "H 4.17 -2.36 -3.91", "H -2.36 3.81 -4.81", "H -4.11 2.39 -3.90", "H -2.45 -4.68 -3.91", "H -0.17 -5.18 -3.43", "H 5.07 2.19 -3.29", "H 0.81 4.54 -3.29"]}}, "run_times": ["r²SCAN+rVV10 and ωB97M-V on capped clusters or the free adsorbate, in a quadruple-zeta basis, in the DFT code (41 atoms): 10 s on one H100.", "r²SCAN+rVV10 and ωB97M-V on capped clusters or the free adsorbate, in a quadruple-zeta basis, in the DFT code (5 atoms): 3 s on 16 vCPUs (AMD EPYC).", "MP2 on capped clusters or the adsorbate, in triple- and quadruple-zeta bases, in the DFT code (41 atoms): 113 s on one H100.", "MP2 on capped clusters or the adsorbate, in triple- and quadruple-zeta bases, in the DFT code (5 atoms): 3 s on 16 vCPUs (AMD EPYC).", "the RPA on PBEsol's orbitals, for capped clusters or the adsorbate, in triple- and quadruple-zeta bases, in the DFT code (41 atoms): 109 s on one H100.", "the RPA on PBEsol's orbitals, for capped clusters or the adsorbate, in triple- and quadruple-zeta bases, in the DFT code (5 atoms): 4 s on 16 vCPUs (AMD EPYC).", "CCSD(T) on capped clusters or the free adsorbate, in a triple-zeta basis, in the DFT code (41 atoms): 30 s on one H100.", "CCSD(T) on capped clusters or the free adsorbate, in a triple-zeta basis, in the DFT code (5 atoms): 2 s on 16 vCPUs (AMD EPYC).", "the RPA on PBEsol's orbitals, in the DFT code (125 atoms): 60 s on one H100.", "the RPA on PBEsol's orbitals, in the DFT code (120 atoms): 54 s on one H200.", "the RPA on PBEsol's orbitals, for the free adsorbate, in the DFT code (5 atoms): 13 s on one H200."]}